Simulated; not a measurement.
{"formula": "Pd3InAl", "space_group": "P2_1/m", "property": "relaxed structure and formation energy", "method": {"name": "r²SCAN", "program": "dft", "known_error": "On alloys and other crystals with few anions or none in our tests, it missed measured formation enthalpies by 0.05 eV per atom and volumes by 1.5% on average. Its competing phases and elements may have used any of our builds. Put on one zero, their energies agreed within 0.13 meV per atom in nine of ten, but about one magnetic run in fifty ended in another state."}, "notes": ["A learned potential took the relaxation's first steps, and DFT finished it. No distortion of lower symmetry was looked for, except any that an order of spins or orbitals brings, so the crystal may be unstable against one.", "The hull is built from a list of measured and predicted phases of these elements, in the same method. Most of those were relaxed by a learned potential and then loosely by DFT, which in a few left the potential's cell as it was.", "In our tests the cohesive energies of 22 transition metals missed by 0.4 eV per atom on average, and a compound carries its elements' errors in proportion.", "The states at the Fermi level are averaged over about 0.1 eV.", "A label such as Pd1 counts that element's sites, in the structure's order.", "The formation energy is relative to fcc Pd (ferromagnetic in r²SCAN, unlike the real metal; the moments lower that metal by about 10 meV per Pd atom), tetragonal In and fcc Al.", "Our list of phases has no other structure of this formula, so none was compared."], "structure": {"cell": {"a": 4.257, "b": 5.542, "c": 7.013, "beta": 97.28}, "sites": [["Pd", "2e", 0.2323, 0.25, 0.4224], ["Pd", "4f", 0.3072, 0.5081, 0.8052], ["In", "2e", 0.7757, 0.25, 0.6507], ["Al", "2e", 0.1633, 0.25, 0.0699]], "relaxed_in": "r²SCAN", "before_relaxation": {"source": "a calculated one from the Alexandria database", "space_group": "P2_1/m", "cell": {"a": 4.293, "b": 5.602, "c": 7.067, "beta": 97.22}, "sites": [["Pd", "2e", 0.2308, 0.25, 0.4225], ["Pd", "4f", 0.308, 0.5081, 0.8057], ["In", "2e", 0.7751, 0.25, 0.6515], ["Al", "2e", 0.1624, 0.25, 0.0704]]}}, "values": {"formation_energy_eV_per_atom": -0.627, "energy_above_hull_meV_per_atom": 102, "cohesive_energy_eV_per_atom": 4.29, "band_gap_eV": 0.0, "states_at_fermi_level_per_eV_per_atom": 0.3, "unenhanced_sommerfeld_coefficient_mJ_per_K2_per_mol_of_atoms": 0.72, "density_g_per_cm3": 9.33, "volume_Å3_per_atom": 16.41, "magnetic_order": "none", "dimensions_of_bonding": 3, "is_polar": false, "nearest_neighbours_Å": {"Pd–Al": 2.45, "Pd–In": 2.64}, "neighbours": {"Pd1": "1 Al at 2.45 Å, 4 In (1 at 2.64, 1 at 2.67 and 2 at 2.82 Å) and 6 Pd (2 at 2.95, 2 at 3.00 and 2 at 3.02 Å)", "Pd2": "3 Al (1 at 2.48, 1 at 2.65 and 1 at 2.67 Å), 6 Pd at 2.68 to 3.02 Å and 2 In at 2.78 Å", "In": "8 Pd at 2.64 to 2.82 Å and 1 Al at 3.18 Å", "Al": "7 Pd at 2.45 to 2.67 Å, 1 In at 3.18 Å and 2 Al at 3.20 Å"}, "lowest_mixture_of_other_formulas": [{"formula": "Pd13In9", "space_group": "P-3m1", "share_of_atoms": 0.489, "formation_energy_eV_per_atom": -0.588, "structure_is_by_analogy": true}, {"formula": "Pd5Al3", "space_group": "Pbam", "share_of_atoms": 0.444, "formation_energy_eV_per_atom": -0.853, "structure_is_from": "the Materials Project"}, {"formula": "PdAl", "space_group": "P2_13", "share_of_atoms": 0.067, "formation_energy_eV_per_atom": -0.926, "structure_is_from": "the Materials Project"}], "energy_above_that_mixture_meV_per_atom": 102}, "notes_on_the_results": {"notes": ["No lower state came from starting with parallel spins."]}, "run_times": {"relaxation_and_ground_state": ["The learned potential PET-MAD, first guess at the structure, which DFT may not use (10 atoms): 17 s on 4 vCPUs (AMD EPYC).", "r²SCAN single point, 2 runs (10 atoms): 13 s (210 k-points, light settings) and 15 s (60 k-points, spin-polarised) on 4 vCPUs (Intel Xeon).", "r²SCAN single point, 3 runs (10 atoms): from 8 s (210 k-points, spin-polarised, light settings) to 14 s (540 k-points) on 16 vCPUs (Intel Xeon), summing to 34 s.", "r²SCAN relaxation, 2 runs (10 atoms): 22 s (270 k-points, 4 steps) and 53 s (540 k-points, 5 steps) on 16 vCPUs.", "r²SCAN single point with band energies (10 atoms, 280 k-points, bands at 392 k-points): 14 s on 16 vCPUs (AMD EPYC).", "Together these used 36 vCPU-minutes."]}}